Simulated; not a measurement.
{"material": "perovskite SrZrO₃ with 1 Mg for Zr and 1 O vacancy in 8 formula units, in the lowest arrangement found, stress-free", "wanted": "its permittivity, soft modes and gap, as a capacitor's dielectric", "series": ["perovskite SrMO₃ with 1 Mg for M and 1 O vacancy in 8 formula units, in the lowest arrangement found, stress-free: M changes", "perovskite AZrO₃ with 1 Mg for Zr and 1 O vacancy in 8 formula units, in the lowest arrangement found, stress-free: A changes", "perovskite SrZrO₃ with 1 M for Zr and 1 O vacancy in 8 formula units, in the lowest arrangement found, stress-free: M changes", "perovskite SrZrO₃ with 1 Mg for Zr in 8 formula units, made neutral, in the lowest arrangement found, stress-free: what makes it neutral changes"], "method": "Plane-wave PAW DFT in VASP 6.6.1 (a patched build, r10), at 0 K and without spin, in a neutral periodic cell, Sr₈Zr₇MgO₂₃. It has a cutoff of 600 eV, mostly the GW potentials, a correction for Pulay stress, and 8 k-points, moved a quarter of a step off Γ. The learned potential PET-MAD relaxed all 3 distinct arrangements of the added and missing atoms. It then searched for distortions from 40 shaken starts, and PBEsol relaxed its lowest 3 minima and went on from the lowest. Each functional relaxed the atoms and the lattice itself, and went on downhill wherever a vibration at Γ was unstable, alone or with a strain, whose stiffness was taken from the learned potential. So only distortions with this cell's period were tried. Force constants are by central differences: along all 114 directions in PBEsol, and along the soft and polar ones (20 in r²SCAN+rVV10 and 24 in the LDA) in the others, with PBEsol's between the rest. Optical permittivities and Born charges are by perturbation theory, which VASP doesn't have for meta-GGAs. So each permittivity that is labelled r²SCAN+rVV10 has that functional's structure and forces, but PBEsol's optical part and Born charges on that structure. For fields of 1 MV/cm, the atoms are relaxed at fixed strain under the field's forces on their zero-field Born charges, with the symmetry that the field leaves. Gaps are on a finer mesh through Γ. A hybrid's is for the r²SCAN+rVV10 structure, as PBEsol's gap there plus the hybrid's change from it on a coarse mesh. The dielectric-dependent hybrid is PBE0 with its share of exact exchange set to 1 over PBEsol's mean optical permittivity there.", "definitions": "Permittivities are relative and at fixed strain, for one domain with classical ions at 0 K, and have no part from moving walls, hopping defects or carriers. a, b and c are the conventional axes of the ideal perovskite structure, as this cell deforms them. Where it shears them, values along a, b and c are along the three perpendicular directions that lie nearest to them. A mean is a third of the trace. A numerical range is for every force constant being 0.1 eV/Å² stiffer or softer, and a permittivity is given as over a value where a direction that carries a dipole is too flat to resolve. The permittivity between two fields is the change in electric displacement over the change in field, each applied to the relaxed cell. An axis's soft mode is the lowest transverse vibration that gives at least a tenth of the ions' permittivity along it, or else the one that gives most. Where several give about a tenth, a slight change in the forces can change which that is. A negative frequency is an imaginary one. A polar distortion is one that allows a polarisation which the ions on their ideal sites wouldn't, and may be only a dopant's off-centring. Shifts are from the nearest ideal sites, less the anions' mean shift. Their polarisation has no part from the electrons, and includes that of the atoms that move around a dopant or vacancy, which isn't ferroelectricity. Space groups hold within 0.012 Å, and coordinations are Hoppe's effective ones. A cell's framework is the bonds of the cations on Zr's sites, up to 1.3 times each one's mean length. The cell counts as its phase while it keeps most of the ideal framework's bonds, gains few others, and keeps roughly its shape, so it may be tilted, distorted, or rebuilt around a dopant.", "known_errors": ["Against measurements, where the first method is judged by marks that were set beforehand. In these checks alone, a cell with any polar distortion counts as having a 1/ε of 0, since none of the measured crystals is ferroelectric.", "1/ε of zirconates, hafnates, scandates and like perovskites at room temperature, in r²SCAN+rVV10, PBEsol and the LDA: 22 values are off by a mean 10%, 13% and 11%, or with signs −2.5%, −8% and −2.3% (mark 20%). That passes.", "1/ε between undoped oxides or their axes, in r²SCAN+rVV10, PBEsol and the LDA: 20 changes are off by 23%, 24% and 26% of their mean size (mark 50%); the sign is right in 20, 20 and 20 of 20 (mark 80%). That passes. Scored again afterwards, with each polar cell's own permittivity: 20 changes are off by 24%, 26% and 26% of their mean size; the sign is right in 20, 19 and 20 of 20.", "1/ε with doping or alloying, in rutile, perovskites and MgO, where Al in rutile has only a sign, in r²SCAN+rVV10, PBEsol and the LDA: 7 changes are off by 132%, 122% and 136% of their mean size (mark 50%); the sign is right in 8, 5 and 7 of 10 (mark 80%). That misses. Scored again afterwards, with each polar cell's own permittivity: 7 changes are off by 62%, 72% and 63% of their mean size; the sign is right in 8, 6 and 7 of 10.", "The permittivity in a field has no check against measurements for such oxides.", "Undoped oxides' soft modes at room temperature, in r²SCAN+rVV10, PBEsol and the LDA: 11 values are off by a mean 17%, 27% and 15%, or with signs −14%, −27% and −9% (mark 15%). That misses.", "Undoped oxides' lattice constants at room temperature, in r²SCAN+rVV10, PBEsol and the LDA: 12 values are off by a mean 0.2%, 0.3% and 1.2%, or with signs −0.2%, −0.3% and −1.2% (mark 0.5%). That passes.", "Undoped oxides' optical permittivity, which for the first method is PBEsol's on its structure, in r²SCAN+rVV10, PBEsol and the LDA: 7 values are off by a mean 15%, 16% and 15%, or with signs 15%, 16% and 15% (mark 10%). That misses.", "Undoped oxides' gaps, mostly optical ones, in HSE06, the dielectric-dependent hybrid, r²SCAN+rVV10, PBEsol and the LDA: 18 values are off by a mean 8%, 6%, 29%, 42% and 40%, or with signs −2.6%, 3.0%, −29%, −42% and −40% (mark 10%); 11 changes are off by 38%, 20%, 38%, 48% and 43% of their mean size (mark 50%); the sign is right in 10, 11, 10, 9 and 10 of 11 (mark 80%). That passes.", "A ferroelectric cell's permittivity is that of one frozen domain. So a dopant or strain that makes it more polar can lower it here, and yet raise it at room temperature, by bringing the Curie point nearer. No such permittivity has a check against measurements.", "A finer k-mesh moved a soft mode's force constant by up to 0.1 eV/Å² in rutile, anatase and SrTiO₃, which is about 3% of a permittivity of 100, and 30% of one of 1,000. Equivalent axes can differ by as much. Four cases were repeated whole on finer meshes, which moved their gaps by under 1%.", "In the first 63 repeats in Quantum ESPRESSO, with other potentials, PBEsol's 1/ε differed by a median 3%. Soft crystals differed more: KTaO₃'s permittivity was about 330 here and 2,500 there, and BaO's 109 and 75.", "A doped cell is one arrangement, and not an average over them. So the arrangement, and the cell's shape, can decide the sign of a change, and of a trend with the share.", "The learned potential slightly favours polar forms. Of the first 135 cells that were searched again from another seed, two ended lower, by 1 and 4 meV per formula unit. "], "doubts": ["Some of these results are doubtful; see the notes after them."], "static_permittivity_along_a_b_c": {"r²SCAN+rVV10": [27.2, 32.4, 27.6], "PBEsol": [28.7, 35.2, 28.7]}, "mean_static_permittivity": {"r²SCAN+rVV10": 29.1, "PBEsol": 30.9}, "principal_static_permittivities": {"r²SCAN+rVV10": [24.5, 29.0, 33.8], "PBEsol": [26.1, 30.4, 36.0]}, "optical_permittivity_along_a_b_c": {"PBEsol on the r²SCAN+rVV10 structure": [4.49, 4.49, 4.48], "PBEsol": [4.48, 4.49, 4.47]}, "along b (the most polarisable axis in PBEsol)": {"static_permittivity's_numerical_range": {"r²SCAN+rVV10": [31.4, 33.6], "PBEsol": [34.0, 36.6]}, "permittivity_between_fields_of_±1_MV_per_cm": {"r²SCAN+rVV10": 32.3, "PBEsol": 35.2}, "polarisation_gained_in_each_field_uC_per_cm2": {"r²SCAN+rVV10": [2.76, 2.78], "PBEsol": [3.01, 3.05]}, "energy_stored_in_each_field_J_per_cm3": {"r²SCAN+rVV10": [1.37, 1.38], "PBEsol": [1.5, 1.53]}}, "its_share_of_the_ions'_permittivity": {"r²SCAN+rVV10": [0.17, 0.1, 0.1], "PBEsol": [0.16, 0.13, 0.08]}, "the_cell's_lowest_and_highest_optical_vibration_per_cm": {"PBEsol": [60, 806]}, "gap_eV": {"r²SCAN+rVV10": 3.45, "PBEsol": 3.13, "HSE06": 4.52, "dielectric-dependent hybrid": 5.02}, "dielectric-dependent_hybrid's_share_of_exact_exchange": 0.223, "space_group": {"r²SCAN+rVV10": "P1, with a polar distortion", "PBEsol": "P1, with a polar distortion", "LDA": "P1, with a polar distortion"}, "a_b_c_A": {"r²SCAN+rVV10": [4.093, 4.085, 4.087], "PBEsol": [4.083, 4.079, 4.078]}, "angles_deg": {"r²SCAN+rVV10": [90.1, 89.8, 90.0], "PBEsol": [90.1, 89.6, 90.0]}, "volume_per_formula_unit_A3": {"r²SCAN+rVV10": 68.33, "PBEsol": 67.92}, "mean_polar_shift_of_Zr_along_a_b_c_A": {"r²SCAN+rVV10": [0.006, 0.038, -0.014], "PBEsol": [0.007, 0.04, -0.014]}, "polarisation_of_the_ions'_shifts_by_formal_charges_uC_per_cm2": {"r²SCAN+rVV10": 4.5, "PBEsol": 4.6}, "mean_angle_at_the_anions_that_join_octahedra_deg": {"r²SCAN+rVV10": 156.6, "PBEsol": 155.7}, "what_explains_them_in_r²SCAN+rVV10": {"by_element": {"Sr": {"mean_bond_A": 2.67, "shortest_bond_A": 2.488, "coordination": 7.5, "largest_shift_A": 0.22, "mean_PBEsol_born_charge_along_a_b_c_e": [2.49, 2.52, 2.45]}, "Zr": {"mean_bond_A": 2.085, "shortest_bond_A": 1.899, "coordination": 5.8, "largest_shift_A": 0.18, "mean_PBEsol_born_charge_along_a_b_c_e": [5.64, 5.51, 5.66]}, "Mg": {"mean_bond_A": 2.039, "shortest_bond_A": 1.961, "coordination": 4.9, "largest_shift_A": 0.14, "mean_PBEsol_born_charge_along_a_b_c_e": [2.54, 1.8, 2.52]}, "O": {"largest_shift_A": 0.51, "mean_PBEsol_born_charge_along_a_b_c_e": [-2.69, -2.63, -2.68]}}, "framework's_bonds": {"ideal": 46, "lost": 0, "new": 0}, "cations_on_the_sites_beside_each_anion_vacancy": ["Mg Zr"], "valence_edge": {"over_the_mean_potential_at_the_oxygen_cores_eV": 121.81, "elements'_shares": {"O": 0.94}}, "conduction_edge": {"over_the_mean_potential_at_the_oxygen_cores_eV": 125.26, "elements'_shares": {"O": 0.38, "Sr": 0.35, "Zr": 0.23}}}, "changes": {"from": "perovskite SrZrO₃, stress-free", "1000 over the mean static permittivity": {"r²SCAN+rVV10": 5.3, "PBEsol": 5.6, "methods_agree_on_the_sign": "yes"}, "the permittivity between fields of ±1 MV/cm along the most polarisable axis": {"r²SCAN+rVV10": -3.6, "PBEsol": -4.2, "methods_agree_on_the_sign": "yes"}, "the gap, in eV": {"r²SCAN+rVV10": -0.85, "PBEsol": -0.63, "HSE06": -0.83, "dielectric-dependent hybrid": -0.75, "methods_agree_on_the_sign": "yes"}}, "a_further_search": "A search three times as long as the first, from another seed, ended no more than 0.5 meV per formula unit lower in PBEsol.", "r²SCAN+rVV10_structure": {"cell_A": [[8.186, 0.001, 0.016], [0.001, 8.17, -0.005], [0.016, -0.005, 8.173]], "fractional_positions": {"Sr": "0.9955 0.9890 0.9809; 0.9808 0.9923 0.4875; 0.0091 0.5104 0.0194; 0.0157 0.5188 0.5105; 0.4893 0.9920 0.9932; 0.4942 0.9959 0.4768; 0.5173 0.5084 0.0017; 0.5014 0.5152 0.5138", "Zr": "0.2513 0.2484 0.2485; 0.2456 0.2700 0.7550; 0.2511 0.7535 0.2472; 0.7521 0.2526 0.2482; 0.7530 0.2461 0.7486; 0.7502 0.7504 0.2476; 0.7506 0.7531 0.7485", "Mg": "0.2468 0.7328 0.7541", "O": "0.2255 0.1946 0.9952; 0.0029 0.3002 0.2800; 0.2159 0.0022 0.2927; 0.2885 0.2698 0.5049; 0.0077 0.1957 0.7193; 0.2305 0.7958 0.9971; 0.9999 0.7076 0.2720; 0.2871 0.4990 0.2077; 0.2751 0.7268 0.5010; 0.0019 0.7882 0.7231; 0.2087 0.4977 0.7836; 0.7828 0.2999 0.9979; 0.5023 0.2053 0.2195; 0.7976 0.0008 0.2149; 0.7250 0.2009 0.4990; 0.4969 0.2592 0.7817; 0.7297 0.0006 0.8037; 0.7735 0.7034 0.9994; 0.5023 0.7954 0.2258; 0.6993 0.5013 0.2824; 0.7266 0.7941 0.4968; 0.4974 0.7352 0.7709; 0.7690 0.4975 0.6998"}}, "notes_on_the_results": {"doubts": ["In PBEsol the cell is polar, so its permittivity may be a frozen ferroelectric's, and far from that at room temperature."]}, "run_times": ["a search with the learned potential PET-MAD, 2 runs (39 atoms): 262 to 292 s each on 16 vCPUs (AMD EPYC, Intel Xeon).", "PBEsol relaxation in VASP, 7 runs (39 atoms): 250 to 473 s each on 32 vCPUs (AMD EPYC, Intel Xeon).", "PBEsol forces on displaced atoms in VASP, 13 runs (39 atoms): 1,123 to 2,113 s each on 32 vCPUs (AMD EPYC, Intel Xeon).", "r²SCAN+rVV10 relaxation in VASP (39 atoms): 1,176 s on 32 vCPUs (AMD EPYC).", "PBEsol permittivity and Born charges by perturbation theory in VASP, 2 runs (39 atoms): 1,239 to 1,328 s each on 32 vCPUs (Intel Xeon).", "r²SCAN+rVV10 forces on displaced atoms in VASP, 8 runs (39 atoms): 600 to 1,362 s each on 32 vCPUs (AMD EPYC, Intel Xeon).", "r²SCAN+rVV10 relaxation under constant forces in VASP, 2 runs (39 atoms): 779 to 1,348 s each on 32 vCPUs (AMD EPYC).", "r²SCAN+rVV10 levels on a fine mesh in VASP (39 atoms): 736 s on 32 vCPUs (AMD EPYC).", "PBEsol relaxation under constant forces in VASP, 2 runs (39 atoms): 258 to 353 s each on 32 vCPUs (AMD EPYC).", "PBEsol levels on a fine mesh in VASP, 2 runs (39 atoms): 342 to 765 s each on 32 vCPUs (AMD EPYC, Intel Xeon).", "LDA relaxation in VASP (39 atoms): 439 s on 32 vCPUs (AMD EPYC).", "LDA forces on displaced atoms in VASP, 6 runs (39 atoms): 234 to 1,194 s each on 32 vCPUs (AMD EPYC, Intel Xeon).", "LDA permittivity and Born charges by perturbation theory in VASP (39 atoms): 939 s on 32 vCPUs (Intel Xeon).", "LDA relaxation under constant forces in VASP, 2 runs (39 atoms): 239 to 284 s each on 32 vCPUs (AMD EPYC, Intel Xeon).", "LDA levels on a fine mesh in VASP (39 atoms): 418 s on 32 vCPUs (Intel Xeon).", "HSE06 single point in VASP (39 atoms): 828 s on 32 vCPUs (AMD EPYC).", "dielectric-dependent hybrid single point in VASP (39 atoms): 833 s on 32 vCPUs (AMD EPYC)."]}